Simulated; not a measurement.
{"formula": "MgGa2O4", "space_group": "P4_122", "property": "Seebeck coefficient against doping and temperature", "of": {"carriers": "holes"}, "method": {"name": "Boltzmann equation at a constant relaxation time, on HSE06's bands with spin–orbit coupling, as our own script fitted them to its levels and r²SCAN's", "program": "The DFT code and BoltzTraP2 26.3.1", "known_error": "In our only tests with gaps over 1 eV in r²SCAN, on three oxides and TiCoSb, whose gaps reach 2.2 eV, it fell short of all 14 measured coefficients, typically by a third."}, "notes": ["BoltzTraP2 interpolated the bands from 163 k-points that symmetry leaves distinct, and misses further points near the edges by about 2 meV.", "Each mass is that of one parabolic band with as many holes and the same conductivity or Seebeck coefficient.", "The values without an axis are for grains of all orientations side by side.", "While one sign of carrier conducts, the coefficient depends on how the relaxation time changes with energy, and not on its length. The second set of values has scattering in proportion to the density of states, which in doped crystals missed measurements by more, nearly always falling short, and sometimes had the wrong sign.", "Doping only moves the Fermi level in the static crystal's bands, which is crude at 10²¹ per cm³. Phonon drag and polarons are left out, and whether the crystal can be so doped or so heated isn't calculated.", "The remaining notes are on the crystal's structure and ground state.", "The gap in r²SCAN is typically 20 to 30% too narrow, by our tests."], "caution": "Some of these results are doubtful; see the notes after them.", "values": {"net_doping_per_cm3": [1e+18, 1e+19, 1e+20, 1e+21], "seebeck_coefficient_microvolt_per_K": {"300 K": [681, 483, 291, 137], "600 K": [798, 600, 403, 216], "900 K": [854, 656, 458, 263]}, "seebeck_coefficient_with_scattering_by_density_of_states_microvolt_per_K": {"300 K": [595, 397, 204, 39], "600 K": [706, 507, 310, 125], "900 K": [773, 575, 377, 185]}, "seebeck_coefficient_by_axis_microvolt_per_K": {"a": {"300 K": [672, 474, 282, 123], "600 K": [785, 587, 390, 203], "900 K": [845, 646, 448, 255]}, "c": {"300 K": [724, 527, 338, 190], "600 K": [840, 642, 444, 251], "900 K": [877, 679, 480, 283]}}, "conductivity_over_relaxation_time_1e18_per_ohm_m_s": {"300 K": [0.016, 0.16, 1.6, 13], "600 K": [0.01, 0.1, 1.0, 9.0], "900 K": [0.0072, 0.072, 0.71, 6.7]}, "conductivity_over_relaxation_time_by_axis_1e18_per_ohm_m_s": {"a": {"300 K": [0.02, 0.2, 2.0, 15], "600 K": [0.012, 0.12, 1.1, 9.9], "900 K": [0.0077, 0.077, 0.77, 7.1]}, "c": {"300 K": [0.008, 0.08, 0.8, 8.3], "600 K": [0.0074, 0.074, 0.73, 7.2], "900 K": [0.0061, 0.061, 0.6, 5.9]}}, "fermi_level_below_the_valence_band_top_eV": {"300 K": [-0.14, -0.08, -0.01, 0.07], "600 K": [-0.35, -0.23, -0.11, 0.01], "900 K": [-0.6, -0.42, -0.24, -0.06]}, "conductivity_mass_in_electron_masses": {"300 K": [1.7, 1.7, 1.8, 2.2], "600 K": [2.8, 2.8, 2.8, 3.1], "900 K": [3.9, 3.9, 4.0, 4.2]}, "seebeck_mass_in_electron_masses": {"300 K": [4.3, 4.3, 4.4, 5.4], "600 K": [5.3, 5.3, 5.3, 5.5], "900 K": [5.4, 5.4, 5.4, 5.4]}, "highest_power_factor_over_relaxation_time_1e10_W_per_m_K2_s": {"300 K": 24, "600 K": 42, "900 K": 46}, "doping_at_that_power_factor_per_cm3": {"300 K": 1e+21, "600 K": 1e+21, "900 K": 1e+21}, "seebeck_coefficient_at_that_power_factor_microvolt_per_K": {"300 K": 137, "600 K": 216, "900 K": 263}, "gap_of_these_bands_eV": 4.76}, "structure": {"cell": {"a": 5.849, "c": 8.264}, "sites": [["Mg", "4a", 0, 0.2448, 0], ["Ga", "4b", 0.5, 0.2427, 0], ["Ga", "4c", 0.2533, 0.2533, 0.375], ["O", "8d", 0.0106, 0.2579, 0.751], ["O", "8d", 0.258, 0.4865, 0.9899]], "relaxed_in": "r²SCAN", "starting_structure": "a calculated one from the Open Quantum Materials Database"}, "ground_state": {"method": "r²SCAN", "program": "dft", "energy_above_hull_meV_per_atom": 0, "magnetic_order": "none"}, "notes_on_the_results": {"notes": ["The bands are r²SCAN's, corrected by a fit to HSE06's own levels at 36 k-points. Near the edges the fit misses a point that is left out of it by about 3 meV, on average.", "The bands have a gap of 4.76 eV, against a gap of 3.68 eV in r²SCAN with spin–orbit coupling.", "Within 0.3 eV of their top, the valence bands have maxima at X (2 valleys), at a point near k = (0.23, 0.23, 0.5) (4 valleys, 0.10 eV lower), at Γ (one valley, 0.16 eV lower), at R (2 valleys, shared by 3 bands of one spin, 0.18 eV lower) and further off at other points. Here k is in the reciprocal axes of the conventional cell. Near the valence band's top the fit misses one of HSE06's own levels by 27 meV, so a valley there may be only the fit's, and the holes' masses and coefficients may be well off. Valleys with a barrier of under 15 meV between them count as one. Where the coupling parts the spins, a valley that is named for a point may lie beside it.", "The highest power factor is sought among the dopings of 10¹⁷ to 10²¹ per cm³ that give the coefficient the carriers' own sign, and leave the Fermi level within 0.5 eV of the gap. At 300, 600 and 900 K it is still rising at one of those limits."]}, "run_times": {"this_property": ["r²SCAN+SOC single point with band energies, 7 runs (28 atoms, 36 k-points): from 16 s (bands at 3 k-points) to 68 s (bands at 59 k-points) on 16 vCPUs (AMD EPYC), summing to 4.6 min.", "Gaussian-process model of a hybrid's correction to the bands, 3 runs: 2 s each on 4 vCPUs, summing to 6 s.", "HSE06+SOC single point with band energies, 5 runs (28 atoms, 18 k-points, bands at 6 k-points, light settings): 76 s to 2.2 min each on 32 vCPUs (AMD EPYC), summing to 8.8 min.", "BoltzTraP2, band interpolation and Boltzmann transport (28 atoms, 40 bands, 163 irreducible k-points): 12 s on 4 vCPUs (AMD EPYC).", "BoltzTraP2, band interpolation and search for valleys (28 atoms, 40 bands, 163 irreducible k-points): 4 s on 4 vCPUs (AMD EPYC).", "Together these used 5.9 vCPU-hours."]}}